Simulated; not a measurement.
{"formula": "MnGa4", "space_group": "Im-3m", "property": "relaxed structure and ground state", "method": {"name": "r²SCAN0", "program": "dft", "in_general": "The crystal is relaxed with density functional theory in a plane-wave PAW code, using r²SCAN0, a hybrid of r²SCAN with a quarter of exact exchange, with spin. DFT starts from a learned potential's guess (PET-MAD or PET-OMat) where that lies near the starting structure, and from the starting structure too where the guess goes far. A few collinear magnetic orders are tried wherever a moment survives, and the relaxation keeps the starting symmetry unless such an order lowers it. All this is at 0 K, for perfectly ordered crystals, without zero-point energy, spin–orbit coupling, a Hubbard U or long-range dispersion forces. Here r²SCAN relaxes each crystal first and searches its magnetic orders. r²SCAN0 then relaxes it again on a coarser k-mesh, and its energy is corrected to the usual mesh by the change that r²SCAN shows between the two. In HSE06, where we tested it, that leaves an error of about 2 meV per atom in an insulator, and up to 20 in a metal. Where both functionals give a crystal no moments and a gap of over 0.15 eV, and r²SCAN shows that the coarser mesh displaces its structure, that is corrected in the same way.", "caveats": ["In a magnetic alloy or element, r²SCAN0 has several states of the d orbitals, and one of lower symmetry may lie below this one. In our tests in HSE06 one did in four of eight such metals, by 0.04 to 0.21 eV per atom. Opposed spins can themselves lower the symmetry and reach such a state, so the difference between the two orders may be off by as much."]}, "notes": ["In a magnetic alloy or element, r²SCAN0 has several states of the d orbitals, and one of lower symmetry may lie below this one. In our tests in HSE06 one did in four of eight such metals, by 0.04 to 0.21 eV per atom. Opposed spins can themselves lower the symmetry and reach such a state, so the difference between the two orders may be off by as much.", "r²SCAN0 began from r²SCAN's result, and ran on a coarser k-mesh. Its energy is corrected to the usual mesh by the change that r²SCAN shows between the two, which in a metal leaves it uncertain by 5 to 20 meV per atom."], "structure": {"cell": {"a": 5.657}, "sites": [["Mn", "2a", 0, 0, 0], ["Ga", "8c", 0.25, 0.25, 0.25]], "relaxed_in": "r²SCAN0", "starting_structure": "a calculated one from the Materials Project", "before_relaxation": {"space_group": "Im-3m", "cell": {"a": 5.544}, "sites": [["Mn", "2a", 0, 0, 0], ["Ga", "8c", 0.25, 0.25, 0.25]]}}, "values": {"volume_Å3_per_atom": 18.1, "density_g_per_cm3": 6.12, "formation_energy_eV_per_atom": 0.072, "band_gap_eV": 0.0, "magnetic_order": "antiferromagnetic", "net_spin_moment_μB_per_formula_unit": 0.0, "largest_atomic_spin_moment_μB": 3.25}, "notes_on_the_results": {"notes": ["Relaxed MnGa₄: space group Im-3m, 5 atoms in the primitive cell, 18.10 Å³ per atom, 6.12 g/cm³", "Neighbours: Mn has 8 Ga at 2.45 Å [cube]. Ga has 2 Mn at 2.45 Å (180° apart) and 6 Ga at 2.83 Å.", "Formation energy: 0.072 eV per atom, from antiferromagnetic δ-Mn (space group Im-3m, not its usual form) and α-Ga (space group Cmce).", "Magnetism: antiferromagnetic, with no net moment. Spins are opposed in all of the Mn–Mn pairs at 4.90 Å and in none at 5.66 Å. The spins form alternating (100) layers, 2.8 Å apart. The moments within atomic spheres, whose radii are about 0.4 of each atom's shortest bond and so grow with it, are Mn 3.25 and −3.21 μB. r²SCAN searched the magnetic orders from eight collinear starts, and its best with opposed spins was then relaxed in r²SCAN0, as were parallel spins. In r²SCAN0 it lies 384 meV per Mn below them, give or take 100 on these k-meshes. In r²SCAN itself, the best order with opposed spins lies 148 meV per Mn below parallel spins.", "r²SCAN had relaxed the crystal to 17.27 Å³ per atom.", "Band gap (r²SCAN0): none, so it is a metal."]}, "run_times": {"this_calculation": ["r²SCAN single point, 18 runs: from 4 s (5 atoms, 8×8×8 k-mesh, light settings) to 22 s (10 atoms, 500 k-points, spin-polarised) on 4 vCPUs, summing to 3.2 min.", "r²SCAN relaxation, 2 runs (5 atoms, 8×8×8 k-mesh, spin-polarised, 4 steps): 10 to 11 s each on 4 vCPUs (AMD EPYC).", "r²SCAN relaxation, 2 runs (10 atoms, spin-polarised): 8 s (256 k-points, 5 steps) and 13 s (240 k-points, 6 steps) on 16 vCPUs (AMD EPYC).", "r²SCAN0 single point, 6 runs (spin-polarised): from 53 s (5 atoms, 6×6×6 k-mesh) to 3.7 min (10 atoms, 108 k-points) on 16 vCPUs, summing to 13 min.", "r²SCAN0 relaxation, 2 runs (spin-polarised): 2.3 min (5 atoms, 6×6×6 k-mesh, 5 steps) and 10 min (10 atoms, 108 k-points, 6 steps) on 16 vCPUs.", "Together these used 7.0 vCPU-hours."]}}